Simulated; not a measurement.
{"title": "A matched pair for the selective deposition of Mo: MoO₂Cl₂, with BuPO₃H₂ as the inhibitor, on oxidised TiN and on HfO₂", "precursor": "MoO₂Cl₂ [dichlorodioxomolybdenum]", "inhibitor": "BuPO₃H₂ [butylphosphonic acid]", "co-reactant": "H₂ [hydrogen]", "series": ["Selective deposition: MoO₂Cl₂ [dichlorodioxomolybdenum], after BuPO₃H₂ [butylphosphonic acid], on two surfaces. The first is each member in turn, and the second is amorphous HfO₂ with 6.7 OH per nm²", "Selective deposition: MoO₂Cl₂ [dichlorodioxomolybdenum], after each inhibitor, on two surfaces. The first is TiN(111), with a full layer of O in the places of the next N, and H on one O in three, and the second is amorphous HfO₂ with 6.7 OH per nm²"], "method": "Plane-wave PAW DFT, on periodic slabs. Learned potentials quenched any glass and proposed the poses and paths, and r²SCAN+rVV10 refined the lowest, so it gives the structures, bond lengths and charges. The other functionals' energies are single points on those structures, with hybrids only where the slab has a gap. A lower pose or path may exist, and only a few sorts of first reaction were searched. On a layer those were up to three sorts at what is left of the surface, and one attack on the inhibitor.", "known_errors": "Such calculations failed our test of whether they predict a measured selectivity. A kinetic rule, which we fixed beforehand, turned their energies into a call of growth on one surface, on the other, or with no selectivity. It was right for 22 of 50 published cases (44%), where always saying “no selectivity” is right for 25. Of the 25 selective cases it got 6 and had 3 backwards, and it called 9 of the other 25 selective. Where all the functionals agreed it was right for 19 of 38. On 24 further cases it got 11, as does that same guess. This tests the slabs, the energies and that rule together, and says nothing of any one energy's accuracy. The simpler comparisons of rates that are given here weren't tested themselves, and neither they nor the methods' agreement should be read as a forecast of whether or where a film grows. Each surface is one small, ideal patch, which is taken to stay as it is. A rate is that of the most reactive site that was found, however scarce, so a face with few such sites can seem as reactive as one with many. Steps, grain boundaries, dirt, later reactions, the precursor's decomposition in the gas and the growth of nuclei are left out, so a ratio of first steps' rates isn't a film's selectivity. This method's transition states missed our check against measurements: r²SCAN+rVV10 put 18 of 19, mostly of small molecules on silicon and metals, lower against the gas than experiments do, and was off by 0.38 eV on average (76% of their mean size, or 3.7 decades in a rate at 250 °C), and rev-vdW-DF2 by 0.30 eV (59%). A second check judged r²SCAN+rVV10's mean errors by pass marks that we fixed beforehand. Its measurements are mostly of small molecules, and its desorptions mostly of weakly bound ones, near 200 K. The 55 free-energy barriers to desorption from metals were 22% off, mostly too high, which passes, but is no better than guessing one value for all (rev-vdW-DF2 was 30% off, mostly too low, and misses). Without Au and Ag r²SCAN+rVV10's error is 32%, which would miss. The 31 on bare oxides and graphite were 18% off, which passes (rev-vdW-DF2 was 29% off, and misses). The 20 prefactors of desorption were 1.5 decades off, mostly too high, which only just passes, but is no better than guessing one value for all. The 16 free-energy barriers to a first reaction on metals were 26% off, mostly too low, which misses (rev-vdW-DF2 was 26% off, mostly too low, and misses). The 14 free-energy barriers to a layer's decomposition on metals were 51% off, mostly too high, which misses, and is no better than guessing one value for all (rev-vdW-DF2 was 50% off, and misses). The worst was four times too high, in a perfect layer that left its fragments no free site, and 3 more layers gave no value. The 10 chances that a precursor reacts at a collision were 4.2 decades off, too high in 8, which misses, and is no better than guessing one value for all (rev-vdW-DF2 was 4.0 decades off, too high in 8, and misses). About half of those references are our estimates from the dose that saturates a face, whereas the calculation is for its best site. The 12 chances that H₂ or CH₄ reacts at a collision with a metal were 1.6 decades off, too high in 12, which passes (rev-vdW-DF2 was 1.0 decades off, too high in 10, and passes). The 43 full layers' densities were 27% off, which misses. On metals the outcome was right for 42 of 43 molecules that react on heating, and 18 of 27 that leave whole, which misses. Another 5 of its slowest cases hadn't ended. No rate was checked for a precursor of Mo, Ru or Hf, on a native oxide, or for any precursor on a layer. Our oxidised TiN ends in a closed, ordered layer, in which each O is bonded to three Ti, with no terminal OH or open Ti. In r²SCAN+rVV10 at 250 °C, eight inhibitors reacted 3 to 26 decades more slowly on it than on our amorphous TiO₂, so a real, disordered oxide on TiN may be far more reactive.", "definitions": "Energies are electronic ones, in eV, with no zero-point term. A binding energy, a top and a reaction energy count from the surface and the molecule apart, and are negative where they lie lower. A reaction's top is its highest saddle, or what stands in for one, and its products may lie higher still. Its barrier is that top above the whole molecule's bound state, as it's given. No barrier was searched between that state and the gas or a path's start, so the desorption barrier is taken as the binding's size. A reaction's values are those of the site where its path was followed, and its product may lie lower at another. A table of the fastest reaction's rates takes each method's own fastest at each temperature. But on a layer each reaction's way in from the gas was followed too, and gives the top where it's the harder step. A layer's loss counts from the intact layer, with any co-reactant apart. It's that of one of the better-held molecules, so a weaker one may go sooner, and the last ones later. A method that has no value for it is given r²SCAN+rVV10's in the fates. Those and the uptakes are a freshly dosed layer's, before any co-reactant. A star marks what is bound to the surface, and ·H a molecule or ligand that has taken up a hydrogen.", "rates": {"about": "Rates are by transition-state theory, from each named method's energies on r²SCAN+rVV10's structures, with a value for each temperature. The spread is the range of the methods' logarithms. rev-vdW-DF2 and optB88-vdW are close kin, so their agreement shows little. Gases are ideal, with their translation, rigid rotation, symmetry number and spin. Calculated vibrations are r²SCAN+rVV10's harmonic ones, of the whole molecule and of the surface's light atoms that it engages. A small imaginary one counts as real, and any under 50 cm⁻¹ is raised to that. Vibrations from the clean face are r²SCAN+rVV10's harmonic ones for the same sort of state without the inhibitor, so they leave out any entropy that crowding takes. Estimated vibrations come from a rule of ours, which turns a gas's rigid motions into soft vibrations and is fitted to calculated ones, so their prefactors are only typical ones. On 919 calculated states, most of them outside that fit, it misses the free energy's thermal part by 12% on average (about 13-fold in a rate at 280 °C), and by far more with bulky ligands, so it's shifted to match a like calculated state where there is one. Every site is taken to cover 0.2 nm², to match the calculated one, to ignore its neighbours and to trap each molecule that strikes it while it's empty. Desorption follows from that by detailed balance. “At once” marks a constant over kT/h, about 10¹³ s⁻¹, where this theory fails and no spread is given. A reaction's rate is how fast an unreacted site is converted for good, if that were its only reaction. A product can fall back until its by-product leaves, or until a further step uses it up, which is assumed to take a second. Only the time that a site spends unreacted is counted, so a rate can exceed that step's. A reaction with no barrier, whose product lies below the bound molecule, is taken straight from the gas, with no wait as that molecule, so its rate is an upper limit. A layer's group that leaves as a molecule counts as lost only once it's in the gas. The rate includes the wait for a molecule, so it can't exceed the collisions, and methods that all reach that limit may still differ on the barrier. Tunnelling, other conformers and a weakly bound molecule's free gliding are left out, so the spread isn't the whole error. These are single steps on an ideal face, and not rates of growth.", "celsius": [250, 400, 550], "pressures_Pa": {"precursor": 10, "inhibitor": 100, "co-reactant": 100}}, "surfaces": {"oxidised TiN": {"is": "TiN(111), with a full layer of O in the places of the next N, and H on one O in three", "note": "The full, ordered layer is an idealised ending.", "work_function_eV": {"r²SCAN+rVV10": 3.53}}, "HfO₂": {"is": "amorphous HfO₂ with 6.7 OH per nm²", "note": "This is one patch of 1.2 nm² of one glass, whose sites differ from each other and from other patches'.", "slab's_band_edges_from_the_vacuum_eV": {"r²SCAN+rVV10": {"highest_filled": -5.69, "lowest_empty": -1.4}, "HSE06-D3(BJ)": {"highest_filled": -6.39, "lowest_empty": -1.07}}}}, "precursor_on_the_clean_surfaces": {"oxidised TiN": {"cell": "0.93 nm², 112 atoms before the gas, 3×3 k-points and 540 eV", "doubts": ["Some of these results are doubtful; see the notes after them."], "whole_molecule": {"held_by": "its charge, as an ion, with 2 hydrogen bonds between its O and the face's H and 1 hydrogen bond between its Cl and the face's H", "shortest_distances_Å": {"its O to the face's H": 1.49, "its Cl to the face's H": 2.03}, "its_most_stretched_bond": "Mo–Cl, by 4%", "bader_charge_of_the_bound_molecule_e": -0.54, "binding_energy_eV": {"r²SCAN+rVV10": -1.23, "rev-vdW-DF2": -0.96, "optB88-vdW": -1.12, "spread": "0.27 eV (22%)"}, "vibrations": "calculated", "desorption": {"log10_prefactor_per_second_at_400_C": 17.3, "log10_rate_constant_per_second": {"r²SCAN+rVV10": [5.5, 8.1, 9.8], "rev-vdW-DF2": [8.1, 10.1, 11.4], "optB88-vdW": [6.6, 9.0, 10.5], "spread": [2.6, 2.0, 1.6]}}}, "fastest_reaction_by_r²SCAN+rVV10_at_400_C": {"equation": "O–H* + MoO₂Cl₂ → O–MoO₂Cl* + HCl", "sort": "exchange of its Cl with the face's O–H", "lengths_at_its_top_Å": {"O–H, parting": 1.56, "H–Cl, forming": 1.35, "Mo–O, forming": 1.94}, "barrier_eV": {"r²SCAN+rVV10": 0.9, "rev-vdW-DF2": 0.77}, "reaction_energy_with_the_by_product_in_the_gas_eV": {"r²SCAN+rVV10": -0.31, "rev-vdW-DF2": -0.23, "optB88-vdW": -0.36, "spread": "0.13 eV (42%)"}, "desorption_barrier_of_the_by_product_eV": {"r²SCAN+rVV10": 0.49, "rev-vdW-DF2": 0.47, "optB88-vdW": 0.51, "spread": "0.04 eV (8%)"}, "vibrations": "calculated", "log10_prefactor_per_second_at_400_C": 12.8}, "log10_rate_of_the_fastest_reaction_per_site_per_second": {"r²SCAN+rVV10": [2.7, 2.0, 1.6], "rev-vdW-DF2": [1.4, 0.9, 0.7], "optB88-vdW": [3.0, 2.2, 1.7], "spread": [1.6, 1.3, 1.0]}, "other_reactions": [{"equation": "O–H* + MoO₂Cl₂ → O–MoOCl₂(OH)* (one of its paths)", "r²SCAN+rVV10": {"reaction_energy_eV": -1.49}, "notes_on_the_results": {"doubts": ["At 400 °C its product mostly falls back."]}}, {"equation": "O–H* + MoO₂Cl₂ → O–MoOCl₂(OH)* (one of its paths)", "doubts": ["Some of these results are doubtful; see the notes after them."], "r²SCAN+rVV10": {"reaction_energy_eV": -1.69}, "notes_on_the_results": {"doubts": ["At 400 °C its product mostly falls back.", "One of its bonds parts where no saddle was located, so its saddle is that of another stage."]}}], "notes_on_the_results": {"doubts": ["The bound molecule is an ion, with a Bader charge of -0.5 e and no bond to the face. Its periodic images repel it, so a lone one would bind more strongly."]}}, "HfO₂": {"cell": "1.19 nm², 105 atoms before the gas, 1×1 k-points and 540 eV", "doubts": ["Some of these results are doubtful; see the notes after them."], "whole_molecule": {"held_by": "2 bonds between its Mo and the face's O, 1 bond between its O and the face's Hf, 1 hydrogen bond between its Cl and the face's H and 1 hydrogen bond between its O and the face's H", "shortest_distances_Å": {"its Mo to the face's O": 2.07, "its O to the face's Hf": 2.21, "its Cl to the face's H": 2.14}, "its_most_stretched_bond": "Mo–Cl, by 9%", "bader_charge_of_the_bound_molecule_e": -0.22, "binding_energy_eV": {"r²SCAN+rVV10": -1.92, "rev-vdW-DF2": -1.5, "optB88-vdW": -1.7, "HSE06-D3(BJ)": -1.88, "ωB97M-V": -1.86, "spread": "0.42 eV (22%)"}, "vibrations": "calculated", "desorption": {"log10_prefactor_per_second_at_400_C": 18.1, "log10_rate_constant_per_second": {"r²SCAN+rVV10": [0.8, 4.7, 7.1], "rev-vdW-DF2": [7.8, 9.7], "optB88-vdW": [3.0, 6.4], "HSE06-D3(BJ)": [1.3, 5.0, 7.4], "ωB97M-V": [1.4, 5.1, 7.5]}}}, "fastest_reaction_by_r²SCAN+rVV10_at_400_C": {"equation": "O–H* + MoO₂Cl₂ → O–MoO₂Cl* + HCl", "doubts": ["Some of these results are doubtful; see the notes after them."], "sort": "exchange of its Cl with the face's O–H", "lengths_at_its_top_Å": {"O–H, parting": 1.37, "H–Cl, forming": 1.44, "Mo–O, forming": 1.89}, "barrier_eV": {"r²SCAN+rVV10": 0.59, "rev-vdW-DF2": 0.48, "optB88-vdW": 0.54, "HSE06-D3(BJ)": 0.46, "ωB97M-V": 0.71, "spread": "0.25 eV (42%)"}, "reaction_energy_with_the_by_product_in_the_gas_eV": {"r²SCAN+rVV10": -1.02, "rev-vdW-DF2": -0.77, "optB88-vdW": -0.89, "HSE06-D3(BJ)": -1.1, "ωB97M-V": -1.01, "spread": "0.33 eV (32%)"}, "the_same_with_the_product_settled_to_a_lower_form_which_the_rates_do_not_use_eV": {"r²SCAN+rVV10": -1.22, "rev-vdW-DF2": -0.93, "optB88-vdW": -1.05, "HSE06-D3(BJ)": -1.31, "ωB97M-V": -1.21, "spread": "0.38 eV (31%)"}, "desorption_barrier_of_the_by_product_eV": {"r²SCAN+rVV10": 0.36, "rev-vdW-DF2": 0.33, "optB88-vdW": 0.36, "HSE06-D3(BJ)": 0.38, "ωB97M-V": 0.28, "spread": "0.10 eV (28%)"}, "vibrations": "calculated", "log10_prefactor_per_second_at_400_C": 12.4, "notes_on_the_results": {"doubts": ["An approximate top stands in for its transition state, so its rate is rough.", "Its top is a saddle that a separate search of ours found, and wasn't converged again here."]}}, "log10_rate_of_the_fastest_reaction_per_site_per_second": {"r²SCAN+rVV10": [4.2, 4.2, 4.1], "rev-vdW-DF2": [4.2, 4.2, 4.0], "optB88-vdW": [4.2, 4.2, 4.1], "HSE06-D3(BJ)": [4.2, 4.2, 4.1], "ωB97M-V": [4.2, 4.2, 4.1], "spread": [0.0, 0.0, 0.1]}, "other_reactions": [{"equation": "MoO₂Cl₂ → MoO₂Cl* + Cl*", "doubts": ["Some of these results are doubtful; see the notes after them."], "r²SCAN+rVV10": {"reaction_energy_eV": -1.87}, "notes_on_the_results": {"doubts": ["At 400 °C its product mostly falls back.", "One of its bonds parts where no saddle was located, so its saddle is that of another stage.", "Its saddle is very loose, or another motion's."]}}, {"equation": "O–H* + MoO₂Cl₂ → O–MoOCl₂(OH)*", "doubts": ["Some of these results are doubtful; see the notes after them."], "r²SCAN+rVV10": {"reaction_energy_eV": -1.96}, "notes_on_the_results": {"doubts": ["At 400 °C its product mostly falls back.", "Its reaction energy is that of a lower form of the product, to which no way was calculated."]}}], "notes_on_the_results": {"doubts": ["D3's coefficients for Mo switch near these structures, by a step of about 0.09 eV for each such atom, so HSE06-D3(BJ)'s values are less sure."]}}}, "inhibitor_on_the_clean_surfaces": {"oxidised TiN": {"cell": "0.93 nm², 112 atoms before the gas, 3×3 k-points and 540 eV", "whole_molecule": {"held_by": "1 hydrogen bond between its O and the face's H and 2 hydrogen bonds between its H and the face's O", "shortest_distances_Å": {"its O to the face's H": 1.42, "its H to the face's O": 1.58}, "its_most_stretched_bond": "O–H, by 5%", "bader_charge_of_the_bound_molecule_e": -0.02, "binding_energy_eV": {"r²SCAN+rVV10": -1.62, "rev-vdW-DF2": -1.5, "optB88-vdW": -1.61, "spread": "0.12 eV (7%)"}, "vibrations": "calculated", "desorption": {"log10_prefactor_per_second_at_400_C": 19.6, "log10_rate_constant_per_second": {"r²SCAN+rVV10": [4.3, 7.7, 9.9], "rev-vdW-DF2": [5.4, 8.6, 10.6], "optB88-vdW": [4.4, 7.8, 9.9], "spread": [1.1, 0.9, 0.7]}}}, "fastest_reaction_by_r²SCAN+rVV10_at_400_C": {"equation": "OH* + BuPO₃H₂ → O₂P(OH)Bu* + H₂O", "doubts": ["Some of these results are doubtful; see the notes after them."], "sort": "condensation of its O–H with the face's O–H group", "lengths_at_its_top_Å": {"O–H, parting": 1.47, "H–O, forming": 1.05, "Ti–O, forming": 1.98}, "barrier_eV": {"r²SCAN+rVV10": 2.41, "rev-vdW-DF2": 2.46, "optB88-vdW": 2.38, "spread": "0.08 eV (3%)"}, "top_eV": {"r²SCAN+rVV10": 0.79, "rev-vdW-DF2": 0.96, "optB88-vdW": 0.77, "spread": "0.19 eV (24%)"}, "vibrations": "calculated and estimated", "notes_on_the_results": {"doubts": ["A constrained structure stands in for its transition state, so its rate is rough."]}}, "log10_rate_of_the_fastest_reaction_per_site_per_second": {"rev-vdW-DF2": [-13.3, -10.9, -9.5], "optB88-vdW": [-12.2, -9.5, -8.3]}}, "HfO₂": {"cell": "1.19 nm², 105 atoms before the gas, 1×1 k-points and 540 eV", "whole_molecule": {"held_by": "1 bond between its O and the face's Hf and 2 hydrogen bonds between its H and the face's O", "shortest_distances_Å": {"its O to the face's Hf": 2.17, "its H to the face's O": 1.44}, "its_most_stretched_bond": "O–H, by 10%", "bader_charge_of_the_bound_molecule_e": -0.06, "binding_energy_eV": {"r²SCAN+rVV10": -2.2, "rev-vdW-DF2": -1.91, "optB88-vdW": -2.15, "HSE06-D3(BJ)": -2.32, "ωB97M-V": -2.15, "spread": "0.41 eV (19%)"}, "vibrations": "calculated", "desorption": {"log10_prefactor_per_second_at_400_C": 20.7, "log10_rate_constant_per_second": {"r²SCAN+rVV10": [-0.3, 4.4, 7.3], "rev-vdW-DF2": [2.5, 6.5, 9.1], "optB88-vdW": [0.1, 4.7, 7.6], "HSE06-D3(BJ)": [-1.5, 3.4, 6.6], "ωB97M-V": [0.2, 7.6]}}}, "fastest_reaction_by_r²SCAN+rVV10_at_400_C": {"equation": "OH* + BuPO₃H₂ → O₂P(OH)Bu* + H₂O", "doubts": ["Some of these results are doubtful; see the notes after them."], "sort": "condensation of its O–H with the face's O–H group", "lengths_at_its_top_Å": {"O–H, parting": 1.61, "H–O, forming": 0.99, "Hf–O, forming": 2.83}, "barrier_eV": {"r²SCAN+rVV10": 0.11, "rev-vdW-DF2": 0.13, "optB88-vdW": 0.13, "HSE06-D3(BJ)": 0.15, "ωB97M-V": 0.07, "spread": "0.08 eV (73%)"}, "top_eV": {"r²SCAN+rVV10": -2.09, "rev-vdW-DF2": -1.78, "optB88-vdW": -2.03, "HSE06-D3(BJ)": -2.18, "ωB97M-V": -2.08, "spread": "0.40 eV (19%)"}, "vibrations": "calculated and estimated", "log10_prefactor_per_second_at_400_C": 12.7, "notes_on_the_results": {"doubts": ["Another proposed path, which might be lower, came to nothing in DFT.", "One of its bonds parts where no saddle was located, so its saddle is that of another stage."]}}, "log10_rate_of_the_fastest_reaction_per_site_per_second": {"r²SCAN+rVV10": [5.3], "rev-vdW-DF2": [5.3], "optB88-vdW": [5.3], "HSE06-D3(BJ)": [5.3], "ωB97M-V": [5.3]}, "other_reactions": [{"equation": "BuPO₃H₂ → PC₄H₁₀O₃* + H*", "notes_on_the_results": {"doubts": ["No barrier was found.", "At 400 °C its product mostly falls back."]}}, {"equation": "BuPO₃H₂ → O₂P(OH)Bu* + H*, by O–H scission", "doubts": ["Some of these results are doubtful; see the notes after them."], "r²SCAN+rVV10": {"top_eV": -2.2}, "notes_on_the_results": {"doubts": ["At 400 °C its product mostly falls back.", "Another proposed path, which might be lower, came to nothing in DFT."]}}]}}, "inhibitor_layers": {"oxidised TiN": {"form": "a layer of whole BuPO₃H₂ molecules (BuPO₃H₂ → BuPO₃H₂*)", "molecules_in_the_cell": 8, "molecules_per_nm2": 4.9, "height_Å": 8.9, "hydrogen_bonds": {"the face's O–H to its O": {"for_each_molecule": 0.6, "mean_Å": 1.66}, "its O–H to the face's O": {"for_each_molecule": 1.4, "mean_Å": 1.51}}, "share_of_the_face_hidden_from_above": 1.0, "widest_opening_from_above_Å": 0.2, "widest_opening_with_one_missing_Å": 1.3, "face's_protons_left_in_the_cell": {"O–H": 5}, "energy_of_adding_the_first_eV": {"r²SCAN+rVV10": -1.58, "rev-vdW-DF2": -1.44, "optB88-vdW": -1.64, "spread": "0.20 eV (13%)"}}, "HfO₂": {"form": "a layer of PC₄H₁₀O₃ from BuPO₃H₂, held by O–Hf bonds, in place of some of the face's OH (BuPO₃H₂ + OH* → PC₄H₁₀O₃* + H₂O)", "doubts": ["Some of these results are doubtful; see the notes after them."], "molecules_in_the_cell": 4, "molecules_per_nm2": 3.3, "height_Å": 5.4, "bonds_to_the_face": {"O–Hf": {"for_each_molecule": 2.0, "mean_Å": 2.19}}, "hydrogen_bonds": {"the face's O–H to its O": {"for_each_molecule": 0.5, "mean_Å": 2.08}, "its O–H to the face's O": {"for_each_molecule": 0.5, "mean_Å": 1.73}}, "share_of_the_face_hidden_from_above": 0.93, "widest_opening_from_above_Å": 1.6, "widest_opening_with_one_missing_Å": 3.3, "face's_protons_left_in_the_cell": {"O–H": 4}, "energy_of_adding_the_first_eV": {"r²SCAN+rVV10": -2.15, "rev-vdW-DF2": -1.81, "optB88-vdW": -2.03, "HSE06-D3(BJ)": -2.25, "ωB97M-V": -2.28, "spread": "0.47 eV (22%)"}, "loss_by_heat": {"equation": "C₄H₁₀O₃P* + H* → BuPO₃H₂", "doubts": ["Some of these results are doubtful; see the notes after them."], "note": "In r²SCAN+rVV10 its top is crossed far faster than this, and the rate is set by the escape of what leaves.", "reaction_energy_with_the_by_product_in_the_gas_eV": {"r²SCAN+rVV10": 4.0, "rev-vdW-DF2": 3.52, "optB88-vdW": 3.91, "HSE06-D3(BJ)": 4.0, "ωB97M-V": 4.18, "spread": "0.66 eV (16%)"}, "vibrations": "calculated and estimated", "notes_on_the_results": {"doubts": ["Its top has no imaginary vibration among the atoms that were moved, so it's very flat, or needs more of the face to move.", "The layer is crowded, in that its weakest molecule gains up to 0.8 eV less than a lone one in r²SCAN+rVV10. Any one molecule's loss can relieve that, so a fast loss may only thin the layer."]}}, "loss_by_H₂": {"equation": "C₄H₁₀O₃P* + H₂ → BuPO₃H₂ + H*", "doubts": ["Some of these results are doubtful; see the notes after them."], "top_eV": {"r²SCAN+rVV10": 1.83, "rev-vdW-DF2": 1.88, "optB88-vdW": 1.94, "HSE06-D3(BJ)": 1.77, "ωB97M-V": 1.79, "spread": "0.17 eV (9%)"}, "reaction_energy_with_the_by_product_in_the_gas_eV": {"r²SCAN+rVV10": 3.77, "rev-vdW-DF2": 3.45, "optB88-vdW": 3.79, "HSE06-D3(BJ)": 3.72, "ωB97M-V": 3.8, "spread": "0.35 eV (9%)"}, "vibrations": "calculated", "notes_on_the_results": {"doubts": ["The layer is crowded, in that its weakest molecule gains up to 0.8 eV less than a lone one in r²SCAN+rVV10. Any one molecule's loss can relieve that, so a fast loss may only thin the layer."]}}, "notes_on_the_results": {"doubts": ["A proton moved as the first molecule relaxed, so that its energy is that of PC₄H₉O₃, and not quite its equation's.", "Its first molecule's energy is -2.15 eV in r²SCAN+rVV10, where the separate calculation of its reactions on the clean face gave -1.65, at another site or in another pose or cell."]}}}, "precursor_on_a_full_layer": {"oxidised TiN": "It wasn't calculated, since this layer isn't shown to stay at any of these temperatures, by any of the methods.", "HfO₂": {"cell": "1.19 nm², with 169 atoms in the slab and its layer, 1×1 k-points and a cutoff of 540 eV", "doubts": ["Some of these results are doubtful; see the notes after them."], "not_searched": ["The clean face's reaction O–H* + MoO₂Cl₂ → O–MoOCl₂(OH)* wasn't searched here."], "whole_molecule": {"held_by": "bonding of its Mo to an inhibitor's O and hydrogen bonding of its O to an inhibitor's H", "shortest_distances_Å": {"its O to an inhibitor's H": 2.0, "its Mo to an inhibitor's O": 2.16}, "height_of_its_Mo_above_the_undisturbed_layer's_highest_heavy_atom_Å": -1.2, "bader_charge_of_the_bound_molecule_e": -0.13, "binding_energy_eV": {"r²SCAN+rVV10": -0.76, "rev-vdW-DF2": -0.51, "optB88-vdW": -0.77, "HSE06-D3(BJ)": -0.82, "ωB97M-V": -0.84, "spread": "0.33 eV (43%)"}, "vibrations": "estimated", "desorption": {"log10_prefactor_per_second_at_400_C": 17.8, "log10_rate_constant_per_second": {"r²SCAN+rVV10": [11.2, 12.7, "at once"], "rev-vdW-DF2": ["at once", "at once", "at once"], "optB88-vdW": [11.1, 12.6, "at once"], "HSE06-D3(BJ)": [10.7, 12.3, "at once"], "ωB97M-V": [10.5, 12.1, 13.2]}}}, "fastest_reaction_by_r²SCAN+rVV10_at_400_C": {"equation": "[C₄H₉O₃P]H* + MoO₂Cl₂ → [C₄H₉O₃P]MoO₂Cl* + HCl, where the inhibitor's group is in square brackets", "doubts": ["Some of these results are doubtful; see the notes after them."], "sort": "an attack at the inhibitor's own O–H", "lengths_at_its_top_Å": {"O–H, parting": 1.25, "H–Cl, forming": 1.52, "Mo–O, forming": 2.15}, "reaction_energy_with_the_by_product_in_the_gas_eV": {"r²SCAN+rVV10": -0.01, "rev-vdW-DF2": 0.14, "optB88-vdW": -0.05, "HSE06-D3(BJ)": -0.13, "ωB97M-V": -0.23, "spread": "0.37 eV"}, "desorption_barrier_of_the_by_product_eV": {"r²SCAN+rVV10": 0.31, "rev-vdW-DF2": 0.29, "optB88-vdW": 0.34, "HSE06-D3(BJ)": 0.31, "ωB97M-V": 0.26, "spread": "0.08 eV (26%)"}, "vibrations": "calculated and estimated", "log10_prefactor_per_second_at_400_C": 13.3, "notes_on_the_results": {"doubts": ["Its saddle wasn't followed down to the reactants and the products."]}}, "other_reactions": [{"equation": "O–H* + MoO₂Cl₂ → O–MoO₂Cl* + HCl"}, {"equation": "MoO₂Cl₂ → MoO₂Cl* + Cl*", "doubts": ["Some of these results are doubtful; see the notes after them."], "notes_on_the_results": {"doubts": ["At 400 °C its product mostly falls back.", "Its saddle wasn't followed down to the reactants and the products.", "Other bonds changed too, or an inhibitor was pushed up, and the energies include that."]}}], "notes_on_the_results": {"doubts": ["A proton of the surface has already moved in the bound state, from which no path was searched, so a barrier from it is an upper limit, and a rate that waits on it a lower one.", "The search met a form of the layer that lies 0.42 eV below the one that it was given, and its energies count from that.", "Other bonds changed too, or an inhibitor was pushed up, and the energies include that.", "D3's coefficients for Mo switch near these structures, by a step of about 0.13 eV for each such atom, so HSE06-D3(BJ)'s values are less sure."]}}}, "precursor_on_a_layer_with_one_molecule_missing": {"oxidised TiN": "It wasn't calculated, since this layer isn't shown to stay at any of these temperatures, by any of the methods.", "HfO₂": {"cell": "1.19 nm², with 153 atoms in the slab and its layer, 1×1 k-points and a cutoff of 540 eV", "doubts": ["Some of these results are doubtful; see the notes after them."], "not_searched": ["The clean face's reaction O–H* + MoO₂Cl₂ → O–MoOCl₂(OH)* wasn't searched here."], "whole_molecule": {"held_by": "bonding of its Mo to an inhibitor's O, bonding of its Mo to the face's O and hydrogen bonding of its Cl to an inhibitor's H", "shortest_distances_Å": {"its Cl to an inhibitor's H": 2.14, "its Mo to the face's O": 2.49, "its Mo to an inhibitor's O": 2.18}, "bader_charge_of_the_bound_molecule_e": -0.11, "binding_energy_eV": {"r²SCAN+rVV10": -1.1, "rev-vdW-DF2": -0.83, "optB88-vdW": -1.07, "HSE06-D3(BJ)": -1.26, "spread": "0.43 eV (39%)"}, "vibrations": "estimated", "desorption": {"log10_prefactor_per_second_at_400_C": 18.1, "log10_rate_constant_per_second": {"r²SCAN+rVV10": [8.1, 10.4, 11.8], "rev-vdW-DF2": [10.8, 12.4, "at once"], "optB88-vdW": [8.4, 10.6, 12.0], "HSE06-D3(BJ)": [6.6, 9.2, 10.8], "spread": [4.2, 3.2, null]}}}, "fastest_reaction_by_r²SCAN+rVV10_at_400_C": {"equation": "O–H* + MoO₂Cl₂ → O–MoO₂Cl* + HCl", "sort": "exchange of its Cl with the face's O–H", "lengths_at_its_top_Å": {"O–H, parting": 1.49, "H–Cl, forming": 1.4, "Mo–O, forming": 2.02}, "barrier_eV": {"r²SCAN+rVV10": 0.87, "rev-vdW-DF2": 0.82, "optB88-vdW": 0.85, "HSE06-D3(BJ)": 0.94, "spread": "0.12 eV (14%)"}, "top_eV": {"r²SCAN+rVV10": -0.24, "rev-vdW-DF2": -0.01, "optB88-vdW": -0.22, "HSE06-D3(BJ)": -0.32, "spread": "0.31 eV (129%)"}, "reaction_energy_with_the_by_product_in_the_gas_eV": {"r²SCAN+rVV10": -0.47, "rev-vdW-DF2": -0.29, "optB88-vdW": -0.45, "HSE06-D3(BJ)": -0.63, "spread": "0.34 eV (72%)"}, "desorption_barrier_of_the_by_product_eV": "The products lie under 0.1 eV higher apart than where the path ended, which may be a strained state.", "vibrations": "calculated and from the clean face and estimated", "log10_prefactor_per_second_at_400_C": 13.2}, "log10_rate_of_the_fastest_reaction_per_site_per_second": {"r²SCAN+rVV10": [1.5, 0.9, 0.6], "rev-vdW-DF2": [-0.8, -0.8, -0.8], "optB88-vdW": [1.3, 0.7, 0.4], "HSE06-D3(BJ)": [1.6, 1.1]}, "other_reactions": [{"equation": "MoO₂Cl₂ → MoO₂Cl* + Cl*", "r²SCAN+rVV10": {"top_eV": -0.77, "reaction_energy_eV": -1.14}, "notes_on_the_results": {"doubts": ["At 400 °C its product mostly falls back."]}}, {"equation": "[C₄H₉O₃P]H* + MoO₂Cl₂ → [C₄H₉O₃P]MoOCl₂(OH)*, where the inhibitor's group is in square brackets", "r²SCAN+rVV10": {"top_eV": 0.3, "reaction_energy_eV": -0.92}, "notes_on_the_results": {"doubts": ["At 400 °C its product mostly falls back."]}}], "notes_on_the_results": {"doubts": ["D3's coefficients for Mo switch near these structures, by a step of about 0.11 eV for each such atom, so HSE06-D3(BJ)'s values are less sure."]}}}, "comparison": {"about": "These are calculated steps on ideal slabs, and no forecast of whether or where a film grows, even where the methods agree. A rule that we built on such steps called 22 of 50 published cases of selective deposition rightly (44%), where always saying “no selectivity” gets 25. What follows comes from the same states as the rates above. The precursor's uptake is how often an empty site gains it for at least a second. Where the bound molecule stays that long, every collision is assumed to count, less any that a calculated saddle before that state turns back. Otherwise it's the collisions times the chance of its likeliest reaction that leaves its central atom there. It has a range where a product can fall back or carry that atom off, or where the whole molecule, if it ignored its neighbours, would fill most sites but leaves within a second, as the further step that uses that state up takes a second or no time. Where r²SCAN+rVV10 has a by-product leave within that second, its calculated exit is the further step, and gives no range. By our own criterion the inhibitor stays where a lone molecule takes the layer's form within 100 s at 100 Pa, and then can't return to the gas within a second. A form that loses an H to a metal, or an acidic one to a bare metallic nitride's N or a metal's adsorbed O (whose hop to the metal is assumed), stays instead unless it's over 0.2 eV uphill in free energy, with that H adsorbed or gone as H₂ at 0.1 Pa, and always where we lack the H's energy. The layer is then taken to be complete, unless heat removes one of its molecules, or takes one over the top of a scission on a metal (other than a β hydrogen's), within a second, which may only thin it, and the precursor then has no rate. Nor has it where a form that wouldn't last crosses such a top, or loses one of two fragments other than H, sooner than it returns to the gas. Otherwise, where no form stays the surface is taken to be clean, though a few molecules may still break there, and where only another form does, whose layer wasn't calculated, the precursor has no rate. A layer is full by our own cut-off on what a further molecule gains, and a missing molecule's site is as it was before the inhibitor came. Further bonds, cross-links and reactions of a molecule's leftover ligands are left out, and only a few sorts of loss were searched. A form that has given off a by-product is assumed not to return, though on a hydroxylated oxide it might, by taking a neighbouring OH's proton.", "the_inhibitor's_fate": {"oxidised TiN": {"r²SCAN+rVV10": ["reacts too slowly to stay", "reacts too slowly to stay", "reacts too slowly to stay"], "rev-vdW-DF2": ["reacts too slowly to stay", "reacts too slowly to stay", "reacts too slowly to stay"], "optB88-vdW": ["reacts too slowly to stay", "reacts too slowly to stay", "reacts too slowly to stay"]}, "HfO₂": {"r²SCAN+rVV10": ["stays", "stays", "stays"], "rev-vdW-DF2": ["stays", "stays", "stays"], "optB88-vdW": ["stays", "stays", "stays"], "HSE06-D3(BJ)": ["stays", "stays", "stays"], "ωB97M-V": ["stays", "stays", "stays"]}}, "log10_of_the_precursor's_uptake_on_oxidised TiN_over_that_on_HfO₂": {"without the inhibitor": {"r²SCAN+rVV10": ["-1.5 to 0.0", "-2.2 to 0.0", "-2.6 to 0.0"], "rev-vdW-DF2": ["-2.8 to 0.0", "-3.2 to 0.0", "-3.3 to 0.1"], "optB88-vdW": ["-1.2 to 0.0", "-1.9 to 0.0", "-2.4 to 0.0"], "spread": [1.6, 1.3, 0.9]}}, "at_400_C": {"the inhibitor": "By r²SCAN+rVV10, on oxidised TiN the inhibitor reacts too slowly to stay, and on HfO₂ it stays. On oxidised TiN that is the result of our closed, ordered layer of O, and a disordered oxide may well take the inhibitor up. On HfO₂ one more molecule would still lower the free energy, by up to 0.7 eV, so a real layer may be denser, and may block better.", "without the inhibitor": "By r²SCAN+rVV10, on oxidised TiN the precursor is taken up by reacting (O–H* + MoO₂Cl₂ → O–MoO₂Cl* + HCl), at about 10^2 s⁻¹, or at about 10^4 s⁻¹ if the product of another path (O–H* + MoO₂Cl₂ → O–MoOCl₂(OH)* (one of its paths)), which can fall back, is used up at once. On oxidised TiN that reaction may have an easier way than the one that is given, so the rate may be too low. On HfO₂ the precursor is taken up by reacting (O–H* + MoO₂Cl₂ → O–MoO₂Cl* + HCl), at very roughly 10^4 s⁻¹. On HfO₂ the top is approximate, so the rate is rough. Its calculated uptake is left undecided between the two by all 3 methods. It's over 1 s⁻¹ on both by all 3 methods."}}}